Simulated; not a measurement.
{"formula": "InGa3P4", "space_group": "P-43m", "property": "point defect", "of": {"defect": "P on Ga's site"}, "method": {"name": "HSE06 supercell at one k-point, with the atoms held where r²SCAN left them after a search in PBEsol, and corrected for its size", "program": "VASP 6.6.1, with our DFT code for the band gap and the permittivities, and pydefect 0.10.1 for the correction", "known_error": "This sort of defect wasn't checked systematically, but donors' levels deeper than 0.1 eV were 0.3 eV from measured ones on average, and anion vacancies' 0.5 eV."}, "notes": ["Only the nearest neighbours are listed, so longer bonds may be left out.", "The remaining notes are on the crystal's structure and ground state.", "The gap in r²SCAN is typically 20 to 30% too narrow, by our tests."], "caution": "Some of these results are doubtful; see the notes after them.", "values": {"host_band_gap_eV": 2.04, "stable_charges": [2, 1, 0, -1], "transition_levels": [{"charges": "+2/+1", "above_valence_band_eV": 1.09, "below_conduction_band_eV": 0.96}, {"charges": "+1/0", "above_valence_band_eV": 1.21, "below_conduction_band_eV": 0.84}, {"charges": "0/-1", "above_valence_band_eV": 1.81, "below_conduction_band_eV": 0.24}]}, "structure": {"cell": {"a": 5.566}, "sites": [["In", "1a", 0, 0, 0], ["Ga", "3c", 0, 0.5, 0.5], ["P", "4e", 0.2602, 0.2602, 0.2602]], "relaxed_in": "r²SCAN", "starting_structure": "an ordered model of a disordered alloy, made by putting other elements into a structure from the Materials Project or the Crystallography Open Database and relaxing it with the learned potential PET-OMat"}, "ground_state": {"method": "r²SCAN", "program": "our DFT code", "energy_above_hull_meV_per_atom": 25, "magnetic_order": "none"}, "repeats": [{"of": "the study of a defect in HSE06", "report": ["Our DFT code repeated one HSE06 run for each charge that counts, on the structure that was picked from VASP's runs, with its own PAW files. Counting from the valence-band top, it has (+2/+1) at 1.06 eV (1.09 eV); (+1/0) at 1.21 eV (1.21 eV); (0/−1) at 1.81 eV (1.81 eV). VASP's values are in brackets. The gap, the step from the supercell's k-point to the true valence-band top and the permittivity weren't repeated. Our DFT code's orbitals weren't examined, so VASP's runs decide which states count."], "run_times": {"this_calculation": ["Our DFT code, HSE06 single point, 6 runs (48 atoms, 1 k-point): from 32 s (charged cell) to 75 s (spin-polarised, charged cell) on 16 vCPUs (AMD EPYC), summing to 4.8 min.", "pydefect, finite-size charge corrections, 4 runs: 2 s each on 4 vCPUs (Intel Xeon), summing to 8 s.", "Our DFT code, r²SCAN single point with band energies (8 atoms, 108 k-points, bands at 26 k-points): 8 s on 4 vCPUs (AMD EPYC).", "Together these used 77 vCPU-minutes."]}}], "notes_on_the_results": {"notes": ["Charges from +2 to −2 were calculated, in a supercell of 48 atoms whose images lie 9.6 Å apart. There, at one mean-value k-point, away from Γ, VASP relaxed 14 defect structures with PBEsol, and then, with r²SCAN, the best at each charge that the defect held. A relaxation stops, often at its first step in the second functional, once it is predicted to gain under 4 meV more in the first or 8 meV in the second, and that gain is counted. One that runs out of steps may have up to 50 meV left. The size correction (after Kumagai and Oba) uses a static permittivity of 11.9.", "VASP then ran HSE06 on five of the defect's structures and on the perfect cell, with the atoms held. Those are the states that were stable in r²SCAN or might become so, and the hybrid hasn't tested any other charge. The valence-band top is the perfect cell's highest level, moved by r²SCAN's step from its k-point to the true top, and the gap of 2.0 eV is HSE06's by our DFT code.", "As the Fermi level rises through the gap, the defect's charge goes from +2 to +1, then 0, then −1. (+2/+1) lies 1.09 eV above the valence-band top and 0.96 eV below the conduction-band bottom. (+1/0) lies 1.21 eV above the valence-band top and 0.84 eV below the conduction-band bottom. (0/−1) lies 1.81 eV above the valence-band top and 0.24 eV below the conduction-band bottom.", "Counting from the valence-band top, the study from r²SCAN's energies, in the same gap, has (+2/+1) at 0.94 eV; (+1/0) at 1.20 eV; (0/−1) at 1.66 eV; (−1/−2) at 2.04 eV.", "At a charge of +2, it has 4 P at 2.25 Å, where Ga had 4 P at 2.38 Å. At a charge of +1, with one unpaired electron and 64% of the atoms' spin on three P, it has 4 P at 2.30 to 2.40 Å, where Ga had 4 P at 2.38 Å. At a charge of 0, it has 3 P at 2.22 to 2.28 Å, where Ga had 4 P at 2.38 Å, and lies 1.2 Å off the site. At a charge of −1, with one unpaired electron and 62% of the atoms' spin on two P, it has 3 P at 2.22 to 2.48 Å, where Ga had 4 P at 2.38 Å, and lies 1.0 Å off the site.", "The charge +1 is stable by only 0.06 eV, which is within this method's error, so it may not be stable at all."]}, "run_times": {"this_property": ["Our DFT code, r²SCAN single point (8 atoms, 54 k-points): 6 s on 4 vCPUs (AMD EPYC).", "Our DFT code, HSE06 single point with band energies (8 atoms, 54 k-points, bands at 1 k-point): 13 s on 16 vCPUs (AMD EPYC).", "Our DFT code, r²SCAN single point with band energies (8 atoms, 108 k-points, bands at 4 k-points): 6 s on 4 vCPUs (AMD EPYC).", "Our DFT code, r²SCAN DFPT Γ-point phonons, permittivity and Born charges with their ground state (8 atoms, 5×5×5 k-mesh, 7×7×7 k-mesh for the density and further k-points of its own for the field's response): 20 s on 16 vCPUs (AMD EPYC).", "pydefect, finite-size charge corrections, 19 runs: 2 to 3 s each on 4 vCPUs, summing to 42 s.", "Its runs, timed or not, include those on the perfect crystal, and the semilocal search for the defect's structures."]}}